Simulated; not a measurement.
{"formula": "KP4N7", "space_group": "Pnma", "property": "infrared spectrum", "method": {"name": "r²SCAN, from the harmonic vibrations at Γ and the Born charges", "program": "dft", "known_error": "In our tests of r²SCAN on 200 measured infrared and Raman lines of 41 crystals, half of the frequencies were within 1.6% and nine in ten within 7%, soft ones worst, but no intensity was compared with a measurement."}, "notes": ["By symmetry, the optical modes are 19Ag + 17B1g + 19B2g + 17B3g, seen in Raman spectra alone; 18B1u + 16B2u + 18B3u, seen in infrared spectra alone; and 17Au, seen in neither.", "Only a few kinds of bond are examined in naming a mode's motion, so it may also stretch others.", "The lines are at their harmonic, transverse frequencies. Stability away from Γ wasn't calculated. Intensities are areas, averaged over directions and for a mole of the formula as it's written. A relative one has the largest as 100, and is null where symmetry forbids the line. Brackets give the direction of the field that is absorbed. Only the main shares of the kinetic energy are given.", "The remaining notes are on the crystal's structure and ground state.", "The gap in r²SCAN is typically 20 to 30% too narrow, by our tests."], "structure": {"cell": {"a": 9.86, "b": 12.261, "c": 4.674}, "sites": [["K", "4c", 0.1522, 0.25, 0.238], ["P", "8d", 0.0883, 0.6307, 0.212], ["P", "8d", 0.1564, 0.0005, 0.7193], ["N", "4c", 0.3664, 0.25, 0.797], ["N", "8d", 0.0617, 0.1035, 0.6807], ["N", "8d", 0.1118, 0.6065, 0.8795], ["N", "8d", 0.199, 0.5424, 0.3821]], "relaxed_in": "r²SCAN", "starting_structure": "a calculated one from the Materials Project"}, "values": {"infrared_active_lines": 52, "strongest_line_cm-1": 1185, "its_intensity_km_per_mol": 3673, "total_intensity_km_per_mol": 17266, "highest_polar_longitudinal_frequency_cm-1": 1360, "lines": [{"frequency_cm-1": 93, "symmetry": "Ag", "relative_intensity": null, "raman_active": true, "kinetic_energy": "K 89%"}, {"frequency_cm-1": 99, "symmetry": "B2g", "relative_intensity": null, "raman_active": true, "kinetic_energy": "K 84%"}, {"frequency_cm-1": 106, "symmetry": "Au", "relative_intensity": null, "raman_active": false, "kinetic_energy": "P 36%, K 33%, N 31%"}, {"frequency_cm-1": 109, "symmetry": "B3u (∥ a)", "relative_intensity": 0, "raman_active": false, "kinetic_energy": "K 96%"}, {"frequency_cm-1": 109, "symmetry": "Ag", "relative_intensity": null, "raman_active": true, "kinetic_energy": "K 90%"}, {"frequency_cm-1": 110, "symmetry": "B1u (∥ c)", "relative_intensity": 0, "raman_active": false, "kinetic_energy": "K 92%"}, {"frequency_cm-1": 113, "symmetry": "B3g", "relative_intensity": null, "raman_active": true, "kinetic_energy": "K 91%"}, {"frequency_cm-1": 113, "symmetry": "B3u (∥ a)", "relative_intensity": 1, "raman_active": false, "kinetic_energy": "K 87%"}, {"frequency_cm-1": 115, "symmetry": "B2g", "relative_intensity": null, "raman_active": true, "kinetic_energy": "K 99%"}, {"frequency_cm-1": 117, "symmetry": "B2u (∥ b)", "relative_intensity": 0, "raman_active": false, "kinetic_energy": "P 54%, N 45%"}, {"frequency_cm-1": 120, "symmetry": "B1u (∥ c)", "relative_intensity": 1, "raman_active": false, "kinetic_energy": "K 88%"}, {"frequency_cm-1": 123, "symmetry": "B1g", "relative_intensity": null, "raman_active": true, "kinetic_energy": "N 71%, P 26%"}, {"frequency_cm-1": 127, "symmetry": "Ag", "relative_intensity": null, "raman_active": true, "kinetic_energy": "N 55%, P 35%"}, {"frequency_cm-1": 129, "symmetry": "Au", "relative_intensity": null, "raman_active": false, "kinetic_energy": "K 66%, P 20%"}, {"frequency_cm-1": 131, "symmetry": "B2u (∥ b)", "relative_intensity": 1, "raman_active": false, "kinetic_energy": "K 84%"}, {"frequency_cm-1": 134, "symmetry": "B1g", "relative_intensity": null, "raman_active": true, "kinetic_energy": "K 96%"}, {"frequency_cm-1": 152, "symmetry": "B2g", "relative_intensity": null, "raman_active": true, "kinetic_energy": "N 56%, P 30%"}, {"frequency_cm-1": 163, "symmetry": "Au", "relative_intensity": null, "raman_active": false, "kinetic_energy": "N 58%, P 42%"}, {"frequency_cm-1": 170, "symmetry": "B3g", "relative_intensity": null, "raman_active": true, "kinetic_energy": "N 59%, P 35%"}, {"frequency_cm-1": 172, "symmetry": "Ag", "relative_intensity": null, "raman_active": true, "kinetic_energy": "N 76%"}, {"frequency_cm-1": 175, "symmetry": "B2g", "relative_intensity": null, "raman_active": true, "kinetic_energy": "N 70%, P 29%"}, {"frequency_cm-1": 192, "symmetry": "B1g", "relative_intensity": null, "raman_active": true, "kinetic_energy": "N 73%, P 27%"}, {"frequency_cm-1": 205, "symmetry": "Ag", "relative_intensity": null, "raman_active": true, "kinetic_energy": "N 63%, P 36%"}, {"frequency_cm-1": 205, "symmetry": "B3u (∥ a)", "relative_intensity": 0, "raman_active": false, "kinetic_energy": "N 53%, P 46%"}, {"frequency_cm-1": 210, "symmetry": "B1u (∥ c)", "relative_intensity": 0, "raman_active": false, "kinetic_energy": "N 62%, P 34%"}, {"frequency_cm-1": 210, "symmetry": "B3g", "relative_intensity": null, "raman_active": true, "kinetic_energy": "N 58%, P 39%"}, {"frequency_cm-1": 218, "symmetry": "B3u (∥ a)", "relative_intensity": 0, "raman_active": false, "kinetic_energy": "N 55%, P 45%"}, {"frequency_cm-1": 224, "symmetry": "B1g", "relative_intensity": null, "raman_active": true, "kinetic_energy": "N 63%, P 37%"}, {"frequency_cm-1": 250, "symmetry": "B2u (∥ b)", "relative_intensity": 0, "raman_active": false, "kinetic_energy": "N 64%, P 36%"}, {"frequency_cm-1": 255, "symmetry": "B2g", "relative_intensity": null, "raman_active": true, "kinetic_energy": "N 54%, P 45%"}, {"frequency_cm-1": 274, "symmetry": "Ag", "relative_intensity": null, "raman_active": true, "kinetic_energy": "N 51%, P 49%"}, {"frequency_cm-1": 289, "symmetry": "B1u (∥ c)", "relative_intensity": 0, "raman_active": false, "kinetic_energy": "N 89%"}, {"frequency_cm-1": 289, "symmetry": "B3g", "relative_intensity": null, "raman_active": true, "kinetic_energy": "N 66%, P 34%"}, {"frequency_cm-1": 305, "symmetry": "Au", "relative_intensity": null, "raman_active": false, "kinetic_energy": "N 82%, P 18%"}, {"frequency_cm-1": 307, "symmetry": "B3u (∥ a)", "relative_intensity": 0, "raman_active": false, "kinetic_energy": "N 95%"}, {"frequency_cm-1": 324, "symmetry": "B3g", "relative_intensity": null, "raman_active": true, "kinetic_energy": "P 73%, N 27%"}, {"frequency_cm-1": 330, "symmetry": "B1u (∥ c)", "relative_intensity": 0, "raman_active": false, "kinetic_energy": "N 60%, P 40%"}, {"frequency_cm-1": 331, "symmetry": "B2g", "relative_intensity": null, "raman_active": true, "kinetic_energy": "P 50%, N 50%"}, {"frequency_cm-1": 332, "symmetry": "B2u (∥ b)", "relative_intensity": 2, "raman_active": false, "kinetic_energy": "N 77%, P 22%"}, {"frequency_cm-1": 335, "symmetry": "Au", "relative_intensity": null, "raman_active": false, "kinetic_energy": "N 69%, P 31%"}, {"frequency_cm-1": 338, "symmetry": "B2g", "relative_intensity": null, "raman_active": true, "kinetic_energy": "N 81%, P 19%"}, {"frequency_cm-1": 349, "symmetry": "B3g", "relative_intensity": null, "raman_active": true, "kinetic_energy": "N 69%, P 31%"}, {"frequency_cm-1": 354, "symmetry": "B1u (∥ c)", "relative_intensity": 1, "raman_active": false, "kinetic_energy": "N 94%"}, {"frequency_cm-1": 361, "symmetry": "B1g", "relative_intensity": null, "raman_active": true, "kinetic_energy": "P 68%, N 32%"}, {"frequency_cm-1": 365, "symmetry": "Ag", "relative_intensity": null, "raman_active": true, "kinetic_energy": "N 71%, P 29%"}, {"frequency_cm-1": 380, "symmetry": "B1g", "relative_intensity": null, "raman_active": true, "kinetic_energy": "P 77%, N 23%"}, {"frequency_cm-1": 385, "symmetry": "Au", "relative_intensity": null, "raman_active": false, "kinetic_energy": "N 77%, P 23%"}, {"frequency_cm-1": 385, "symmetry": "B3u (∥ a)", "relative_intensity": 2, "raman_active": false, "kinetic_energy": "N 88%"}, {"frequency_cm-1": 390, "symmetry": "B2u (∥ b)", "relative_intensity": 0, "raman_active": false, "kinetic_energy": "N 90%"}, {"frequency_cm-1": 391, "symmetry": "B1g", "relative_intensity": null, "raman_active": true, "kinetic_energy": "N 56%, P 44%"}, {"frequency_cm-1": 405, "symmetry": "B3u (∥ a)", "relative_intensity": 2, "raman_active": false, "kinetic_energy": "N 91%"}, {"frequency_cm-1": 411, "symmetry": "B1u (∥ c)", "relative_intensity": 0, "raman_active": false, "kinetic_energy": "N 65%, P 35%"}, {"frequency_cm-1": 415, "symmetry": "B2g", "relative_intensity": null, "raman_active": true, "kinetic_energy": "N 86%"}, {"frequency_cm-1": 417, "symmetry": "Ag", "relative_intensity": null, "raman_active": true, "kinetic_energy": "N 71%, P 29%"}, {"frequency_cm-1": 421, "symmetry": "Au", "relative_intensity": null, "raman_active": false, "kinetic_energy": "P 76%, N 24%"}, {"frequency_cm-1": 431, "symmetry": "B3g", "relative_intensity": null, "raman_active": true, "kinetic_energy": "P 53%, N 47%"}, {"frequency_cm-1": 447, "symmetry": "B1u (∥ c)", "relative_intensity": 2, "raman_active": false, "kinetic_energy": "N 80%, P 20%"}, {"frequency_cm-1": 458, "symmetry": "B3u (∥ a)", "relative_intensity": 3, "raman_active": false, "kinetic_energy": "N 89%"}, {"frequency_cm-1": 459, "symmetry": "B3g", "relative_intensity": null, "raman_active": true, "kinetic_energy": "N 57%, P 43%"}, {"frequency_cm-1": 461, "symmetry": "B2u (∥ b)", "relative_intensity": 7, "raman_active": false, "kinetic_energy": "N 55%, P 45%"}, {"frequency_cm-1": 466, "symmetry": "Ag", "relative_intensity": null, "raman_active": true, "kinetic_energy": "N 59%, P 41%"}, {"frequency_cm-1": 472, "symmetry": "B1g", "relative_intensity": null, "raman_active": true, "kinetic_energy": "N 53%, P 47%"}, {"frequency_cm-1": 476, "symmetry": "B2g", "relative_intensity": null, "raman_active": true, "kinetic_energy": "N 71%, P 29%"}, {"frequency_cm-1": 479, "symmetry": "Ag", "relative_intensity": null, "raman_active": true, "kinetic_energy": "N 76%, P 24%"}, {"frequency_cm-1": 480, "symmetry": "Au", "relative_intensity": null, "raman_active": false, "kinetic_energy": "P 60%, N 40%"}, {"frequency_cm-1": 482, "symmetry": "B1u (∥ c)", "relative_intensity": 19, "raman_active": false, "kinetic_energy": "N 57%, P 43%"}, {"frequency_cm-1": 483, "symmetry": "B3u (∥ a)", "relative_intensity": 16, "raman_active": false, "kinetic_energy": "N 67%, P 33%"}, {"frequency_cm-1": 493, "symmetry": "B2g", "relative_intensity": null, "raman_active": true, "kinetic_energy": "P 52%, N 48%"}, {"frequency_cm-1": 497, "symmetry": "B1u (∥ c)", "relative_intensity": 0, "raman_active": false, "kinetic_energy": "P 55%, N 45%"}, {"frequency_cm-1": 498, "symmetry": "B2u (∥ b)", "relative_intensity": 15, "raman_active": false, "kinetic_energy": "N 61%, P 39%"}, {"frequency_cm-1": 499, "symmetry": "B2u (∥ b)", "relative_intensity": 0, "raman_active": false, "kinetic_energy": "P 56%, N 44%"}, {"frequency_cm-1": 504, "symmetry": "Au", "relative_intensity": null, "raman_active": false, "kinetic_energy": "N 68%, P 32%"}, {"frequency_cm-1": 507, "symmetry": "B1g", "relative_intensity": null, "raman_active": true, "kinetic_energy": "N 57%, P 43%"}, {"frequency_cm-1": 517, "symmetry": "Ag", "relative_intensity": null, "raman_active": true, "kinetic_energy": "P 57%, N 43%"}, {"frequency_cm-1": 528, "symmetry": "B2g", "relative_intensity": null, "raman_active": true, "kinetic_energy": "N 79%, P 21%"}, {"frequency_cm-1": 529, "symmetry": "B3u (∥ a)", "relative_intensity": 8, "raman_active": false, "kinetic_energy": "P 53%, N 47%"}, {"frequency_cm-1": 558, "symmetry": "Au", "relative_intensity": null, "raman_active": false, "kinetic_energy": "P 60%, N 40%"}, {"frequency_cm-1": 571, "symmetry": "Ag", "relative_intensity": null, "raman_active": true, "kinetic_energy": "N 75%, P 25%"}, {"frequency_cm-1": 589, "symmetry": "B3g", "relative_intensity": null, "raman_active": true, "kinetic_energy": "N 66%, P 34%"}, {"frequency_cm-1": 592, "symmetry": "B1u (∥ c)", "relative_intensity": 1, "raman_active": false, "kinetic_energy": "N 55%, P 45%"}, {"frequency_cm-1": 600, "symmetry": "B1g", "relative_intensity": null, "raman_active": true, "kinetic_energy": "N 80%, P 20%"}, {"frequency_cm-1": 620, "symmetry": "B3g", "relative_intensity": null, "raman_active": true, "kinetic_energy": "N 72%, P 28%"}, {"frequency_cm-1": 625, "symmetry": "B2g", "relative_intensity": null, "raman_active": true, "kinetic_energy": "N 78%, P 22%"}, {"frequency_cm-1": 650, "symmetry": "B2u (∥ b)", "relative_intensity": 2, "raman_active": false, "kinetic_energy": "P 77%, N 23%"}, {"frequency_cm-1": 663, "symmetry": "B3u (∥ a)", "relative_intensity": 5, "raman_active": false, "kinetic_energy": "P 70%, N 30%"}, {"frequency_cm-1": 703, "symmetry": "B3g", "relative_intensity": null, "raman_active": true, "kinetic_energy": "P 81%, N 19%"}, {"frequency_cm-1": 704, "symmetry": "B2g", "relative_intensity": null, "raman_active": true, "kinetic_energy": "P 83%, N 17%"}, {"frequency_cm-1": 720, "symmetry": "B1u (∥ c)", "relative_intensity": 7, "raman_active": false, "kinetic_energy": "N 58%, P 42%"}, {"frequency_cm-1": 726, "symmetry": "Ag", "relative_intensity": null, "raman_active": true, "kinetic_energy": "P 55%, N 45%"}, {"frequency_cm-1": 744, "symmetry": "B1g", "relative_intensity": null, "raman_active": true, "kinetic_energy": "P 66%, N 34%"}, {"frequency_cm-1": 750, "symmetry": "B2u (∥ b)", "relative_intensity": 2, "raman_active": false, "kinetic_energy": "P 69%, N 31%"}, {"frequency_cm-1": 755, "symmetry": "B3u (∥ a)", "relative_intensity": 0, "raman_active": false, "kinetic_energy": "N 52%, P 48%"}, {"frequency_cm-1": 761, "symmetry": "B3u (∥ a)", "relative_intensity": 3, "raman_active": false, "kinetic_energy": "P 62%, N 38%"}, {"frequency_cm-1": 761, "symmetry": "Au", "relative_intensity": null, "raman_active": false, "kinetic_energy": "P 63%, N 37%"}, {"frequency_cm-1": 786, "symmetry": "B1u (∥ c)", "relative_intensity": 13, "raman_active": false, "kinetic_energy": "P 65%, N 35%"}, {"frequency_cm-1": 791, "symmetry": "B2u (∥ b)", "relative_intensity": 2, "raman_active": false, "kinetic_energy": "N 51%, P 49%", "motion": "stretches P–N"}, {"frequency_cm-1": 793, "symmetry": "Au", "relative_intensity": null, "raman_active": false, "kinetic_energy": "P 56%, N 44%", "motion": "stretches P–N"}, {"frequency_cm-1": 793, "symmetry": "Ag", "relative_intensity": null, "raman_active": true, "kinetic_energy": "N 62%, P 38%", "motion": "stretches P–N"}, {"frequency_cm-1": 820, "symmetry": "B1g", "relative_intensity": null, "raman_active": true, "kinetic_energy": "N 83%, P 17%", "motion": "stretches P–N"}, {"frequency_cm-1": 821, "symmetry": "Au", "relative_intensity": null, "raman_active": false, "kinetic_energy": "N 83%, P 17%", "motion": "stretches P–N"}, {"frequency_cm-1": 826, "symmetry": "B1u (∥ c)", "relative_intensity": 47, "raman_active": false, "kinetic_energy": "N 74%, P 26%", "motion": "stretches P–N"}, {"frequency_cm-1": 828, "symmetry": "B2g", "relative_intensity": null, "raman_active": true, "kinetic_energy": "P 66%, N 34%"}, {"frequency_cm-1": 846, "symmetry": "B3g", "relative_intensity": null, "raman_active": true, "kinetic_energy": "N 63%, P 37%", "motion": "stretches P–N"}, {"frequency_cm-1": 850, "symmetry": "Ag", "relative_intensity": null, "raman_active": true, "kinetic_energy": "P 55%, N 44%", "motion": "stretches P–N"}, {"frequency_cm-1": 854, "symmetry": "B2g", "relative_intensity": null, "raman_active": true, "kinetic_energy": "N 66%, P 34%", "motion": "stretches P–N"}, {"frequency_cm-1": 858, "symmetry": "B3u (∥ a)", "relative_intensity": 0, "raman_active": false, "kinetic_energy": "P 71%, N 29%", "motion": "stretches P–N"}, {"frequency_cm-1": 859, "symmetry": "B1g", "relative_intensity": null, "raman_active": true, "kinetic_energy": "P 68%, N 32%", "motion": "stretches P–N"}, {"frequency_cm-1": 868, "symmetry": "Ag", "relative_intensity": null, "raman_active": true, "kinetic_energy": "P 64%, N 36%", "motion": "stretches P–N"}, {"frequency_cm-1": 878, "symmetry": "B1u (∥ c)", "relative_intensity": 0, "raman_active": false, "kinetic_energy": "P 66%, N 34%", "motion": "stretches P–N"}, {"frequency_cm-1": 890, "symmetry": "B2u (∥ b)", "relative_intensity": 1, "raman_active": false, "kinetic_energy": "N 78%, P 22%", "motion": "stretches P–N"}, {"frequency_cm-1": 895, "symmetry": "B3u (∥ a)", "relative_intensity": 65, "raman_active": false, "kinetic_energy": "N 79%, P 21%", "motion": "stretches P–N"}, {"frequency_cm-1": 915, "symmetry": "B2u (∥ b)", "relative_intensity": 26, "raman_active": false, "kinetic_energy": "N 83%, P 17%", "motion": "stretches P–N"}, {"frequency_cm-1": 924, "symmetry": "B3g", "relative_intensity": null, "raman_active": true, "kinetic_energy": "N 62%, P 38%", "motion": "stretches P–N"}, {"frequency_cm-1": 925, "symmetry": "Ag", "relative_intensity": null, "raman_active": true, "kinetic_energy": "N 89%", "motion": "stretches P–N"}, {"frequency_cm-1": 925, "symmetry": "B1g", "relative_intensity": null, "raman_active": true, "kinetic_energy": "N 88%", "motion": "stretches P–N"}, {"frequency_cm-1": 944, "symmetry": "B2g", "relative_intensity": null, "raman_active": true, "kinetic_energy": "N 59%, P 41%", "motion": "stretches P–N"}, {"frequency_cm-1": 947, "symmetry": "Au", "relative_intensity": null, "raman_active": false, "kinetic_energy": "N 88%", "motion": "stretches P–N"}, {"frequency_cm-1": 949, "symmetry": "B3u (∥ a)", "relative_intensity": 14, "raman_active": false, "kinetic_energy": "N 82%, P 18%", "motion": "stretches P–N"}, {"frequency_cm-1": 951, "symmetry": "B1u (∥ c)", "relative_intensity": 7, "raman_active": false, "kinetic_energy": "N 85%", "motion": "stretches P–N"}, {"frequency_cm-1": 969, "symmetry": "B3g", "relative_intensity": null, "raman_active": true, "kinetic_energy": "N 74%, P 26%", "motion": "stretches P–N"}, {"frequency_cm-1": 1025, "symmetry": "B2g", "relative_intensity": null, "raman_active": true, "kinetic_energy": "N 72%, P 28%", "motion": "stretches P–N"}, {"frequency_cm-1": 1176, "symmetry": "B3g", "relative_intensity": null, "raman_active": true, "kinetic_energy": "N 84%, P 16%", "motion": "stretches P–N"}, {"frequency_cm-1": 1183, "symmetry": "Au", "relative_intensity": null, "raman_active": false, "kinetic_energy": "N 80%, P 20%", "motion": "stretches P–N"}, {"frequency_cm-1": 1185, "symmetry": "B2u (∥ b)", "relative_intensity": 100, "raman_active": false, "kinetic_energy": "N 80%, P 20%", "motion": "stretches P–N"}, {"frequency_cm-1": 1188, "symmetry": "B1g", "relative_intensity": null, "raman_active": true, "kinetic_energy": "N 81%, P 19%", "motion": "stretches P–N"}, {"frequency_cm-1": 1191, "symmetry": "B2g", "relative_intensity": null, "raman_active": true, "kinetic_energy": "N 80%, P 20%", "motion": "stretches P–N"}, {"frequency_cm-1": 1192, "symmetry": "Ag", "relative_intensity": null, "raman_active": true, "kinetic_energy": "N 81%, P 19%", "motion": "stretches P–N"}, {"frequency_cm-1": 1197, "symmetry": "B3g", "relative_intensity": null, "raman_active": true, "kinetic_energy": "N 86%", "motion": "stretches P–N"}, {"frequency_cm-1": 1208, "symmetry": "B2u (∥ b)", "relative_intensity": 5, "raman_active": false, "kinetic_energy": "N 87%", "motion": "stretches P–N"}, {"frequency_cm-1": 1208, "symmetry": "B3u (∥ a)", "relative_intensity": 33, "raman_active": false, "kinetic_energy": "N 87%", "motion": "stretches P–N"}, {"frequency_cm-1": 1221, "symmetry": "B1g", "relative_intensity": null, "raman_active": true, "kinetic_energy": "N 93%", "motion": "stretches P–N"}, {"frequency_cm-1": 1239, "symmetry": "Ag", "relative_intensity": null, "raman_active": true, "kinetic_energy": "N 88%", "motion": "stretches P–N"}, {"frequency_cm-1": 1244, "symmetry": "B2g", "relative_intensity": null, "raman_active": true, "kinetic_energy": "N 87%", "motion": "stretches P–N"}, {"frequency_cm-1": 1251, "symmetry": "Au", "relative_intensity": null, "raman_active": false, "kinetic_energy": "N 83%, P 17%", "motion": "stretches P–N"}, {"frequency_cm-1": 1257, "symmetry": "B1u (∥ c)", "relative_intensity": 42, "raman_active": false, "kinetic_energy": "N 81%, P 19%", "motion": "stretches P–N"}, {"frequency_cm-1": 1293, "symmetry": "B3g", "relative_intensity": null, "raman_active": true, "kinetic_energy": "N 85%, P 15%", "motion": "stretches P–N"}, {"frequency_cm-1": 1313, "symmetry": "B2u (∥ b)", "relative_intensity": 0, "raman_active": false, "kinetic_energy": "N 83%, P 17%", "motion": "stretches P–N"}, {"frequency_cm-1": 1332, "symmetry": "B3u (∥ a)", "relative_intensity": 8, "raman_active": false, "kinetic_energy": "N 74%, P 26%", "motion": "stretches P–N"}, {"frequency_cm-1": 1339, "symmetry": "Au", "relative_intensity": null, "raman_active": false, "kinetic_energy": "N 82%, P 18%", "motion": "stretches P–N"}, {"frequency_cm-1": 1339, "symmetry": "B1u (∥ c)", "relative_intensity": 0, "raman_active": false, "kinetic_energy": "N 78%, P 22%", "motion": "stretches P–N"}, {"frequency_cm-1": 1349, "symmetry": "B1g", "relative_intensity": null, "raman_active": true, "kinetic_energy": "N 78%, P 22%", "motion": "stretches P–N"}]}, "ground_state": {"method": "r²SCAN", "program": "dft", "energy_above_hull_meV_per_atom": 0, "magnetic_order": "none"}, "notes_on_the_results": {"notes": ["The Born charges, as means over directions and each element's atoms, are 1.26 for K, 4.01 for P and −2.47 for N. A line's dipole needn't follow from the mean Born charges, since their principal values run from 3.14 to 4.97 for P and from −4.67 to −1.29 for N."]}, "run_times": {"this_property": ["r²SCAN DFPT Γ-point phonons, permittivity and Born charges with their ground state (48 atoms, 16 k-points, further k-points of its own for the field's response): 99 s on 16 vCPUs (AMD EPYC)."]}}